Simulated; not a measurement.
{"formula": "Cs2KAsBr6", "space_group": "Fm-3m", "property": "effective masses", "method": {"name": "r²SCAN+rVV10 without spin–orbit coupling or phonons, as the bare bands' conductivity masses, averaged over each edge's carriers at 300 K", "program": "The DFT code and BoltzTraP2 26.3.1", "known_error": "We have no test on bands as narrow as its holes', whose masses depend strongly on the functional, and whose real carriers often hop as small polarons, while in our tests the electrons' masses of 12 semiconductors were 8% off HSE06's."}, "notes": ["The distance to the next band is the least at one k-point, among the states within 0.1 eV of the edge.", "The remaining notes are on the crystal's structure and ground state.", "The gap of a halide in r²SCAN+rVV10 is typically 25 to 35% too narrow, by our tests."], "values": {"electron_mass_mₑ": 0.57, "electron_density_of_states_mass_mₑ": 1.4, "effective_density_of_conduction_states_at_300_K_per_cm3": 4e+19, "conduction_bottom_at": "L", "distance_to_the_next_conduction_band_eV": 0.55, "hole_mass_mₑ": 3.1, "hole_density_of_states_mass_mₑ": 9.6, "effective_density_of_valence_states_at_300_K_per_cm3": 7.4e+20, "valence_top_at": "L", "distance_to_the_next_valence_band_eV": 0.34}, "structure": {"cell": {"a": 11.369}, "sites": [["Cs", "8c", 0.25, 0.25, 0.25], ["K", "4a", 0, 0, 0], ["As", "4b", 0.5, 0.5, 0.5], ["Br", "24e", 0.2683, 0, 0]], "relaxed_in": "r²SCAN+rVV10", "starting_structure": "a calculated one from the Materials Project"}, "ground_state": {"method": "r²SCAN+rVV10", "program": "dft", "energy_above_hull_meV_per_atom": 49, "magnetic_order": "none"}, "run_times": {"this_property": ["r²SCAN+rVV10 single point with band energies, 2 runs (10 atoms, 3×3×3 k-mesh): 11 s (bands at 10 k-points) and 12 s (bands at 16 k-points) on 4 vCPUs (Intel Xeon).", "r²SCAN+rVV10 single point with band energies, 4 runs (10 atoms, 3×3×3 k-mesh): from 9 s (bands at 65 k-points) to 22 s (bands at 320 k-points) on 16 vCPUs, summing to 54 s.", "BoltzTraP2, band interpolation and Boltzmann transport (10 atoms, 5 bands, 177 irreducible k-points): 5 s on 4 vCPUs (AMD EPYC).", "Together these used 16 vCPU-minutes."]}}